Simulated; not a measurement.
{"conductor": "Mo (bcc)", "boundary": "Σ73 (981)[-111] symmetric tilt boundary", "disorientation_deg": 11.6, "series": ["The resistance of grain boundaries in Mo (bcc): symmetric tilt about [-111]", "The resistance of the Σ73 (981)[-111] symmetric tilt boundary in cubic conductors"], "method": "Landauer transmission at zero bias between two semi-infinite perfect crystals, from plane-wave PAW DFT in our DFT code, in r²SCAN, PBEsol and LAK (the meta-GGA of Lebeda, Aschebrock and Kümmel), all on one structure. The junction's potential comes from a slab of 234 atoms, with about 15 Å or more of each crystal, k-points that span 38 Å or more, a Gaussian smearing of 0.1 eV and no search for lower electronic states. Each crystal's potential comes from a bulk run of its own. The plane waves fade out smoothly around 450 eV in r²SCAN, 300 eV in PBEsol and 570 eV in LAK. The conductance per area, G, is averaged over the electrons' energies at 300 K, with the atoms at rest, and is summed over 539 inequivalent k-points in r²SCAN, which the program refined. With G₁ and G₂ the perfect crystals' ballistic conductances, the specific resistance is 1/G − (1/G₁ + 1/G₂)/2, a formula that takes the arriving electrons' directions to be randomised. 1 fΩ m² is 10⁻¹⁵ Ω m². In r²SCAN, PBEsol and LAK we left out the program's second self-consistent run, at 300 K and on refined k-points.", "structure_found_by": "The clean boundary is flat, ordered and at 0 K. 4,243 trials on interatomic potentials, ranked by the learned potential PET-MAD, proposed its forms. r²SCAN relaxed the best in a periodic bicrystal, whose boundaries are about 19 Å apart, and this is the lowest that ended soundly, or the simplest that ties with it. It was then set between two perfect crystals at r²SCAN's lattice, which were held at the offset of that bicrystal's grains, and r²SCAN relaxed the 31 Å between them again, in a slab with about 7 Å or more of each.", "tests": "On 15 ordered grain boundaries in 11 conductors, 25 Å of each crystal in the slab changed the resistance by at most 0.5%. Relaxing a region about 10 Å thicker around each of those boundaries changed its resistance by at most 2%. As a second code, SIESTA with TBtrans repeated 200 of our smaller ordered boundaries in PBEsol, on the same structures and by the same formula. Of those, 95 had a guest, and 183 were drawn at random. It gave no result on 2 more. Our DFT code's whole resistance differed from SIESTA's by a median 1.3%, and by at most 20%.", "lab_check": "This method missed its lab check. As a share of what measured polycrystals show for each boundary crossed, which is itself uncertain by up to twofold, the median resistance of clean coincidence boundaries was about 90% in Al, 20% in Cu and 20% in Ni. Against less certain measurements it was about 50% in Au and 80% in Mo. Aluminium's coherent twin resisted 9 times as much as in its one measurement, in each of two programs. Earlier studies by this method missed too, as real boundaries in bulk metals resisted more than the calculated ones.", "results": {"r²SCAN": {"specific_resistance_fOhm_m2": 0.5, "conductance_per_fOhm_m2": 0.7357, "perfect_crystal's_ballistic_conductance_per_fOhm_m2": 1.16, "percent_of_channels_reflected": 36.8, "program's_estimate_of_the_k_sum's_error_in_the_conductance_percent": 0.8}, "PBEsol": {"specific_resistance_fOhm_m2": 0.476, "conductance_per_fOhm_m2": 0.7664, "perfect_crystal's_ballistic_conductance_per_fOhm_m2": 1.21, "percent_of_channels_reflected": 36.5, "program's_estimate_of_the_k_sum's_error_in_the_conductance_percent": 0.7}, "LAK": {"specific_resistance_fOhm_m2": 0.53, "conductance_per_fOhm_m2": 0.7028, "perfect_crystal's_ballistic_conductance_per_fOhm_m2": 1.12, "percent_of_channels_reflected": 37.2, "program's_estimate_of_the_k_sum's_error_in_the_conductance_percent": 0.8}}, "range_across_methods_as_percent_of_their_mean": 10.6, "resistivity_that_one_such_boundary_across_a_line_every_10_nm_would_add_uOhm_cm": {"r²SCAN": 5.0, "PBEsol": 4.76, "LAK": 5.3}, "copper_calculated_likewise": {"boundary": "Σ5 (210)[001] symmetric tilt boundary", "specific_resistance_fOhm_m2": {"r²SCAN": 0.142, "PBEsol": 0.14, "LAK": 0.146}, "this_boundary's_over_that": {"r²SCAN": 3.5, "PBEsol": 3.4, "LAK": 3.6}}, "the_boundary": {"about": "In r²SCAN, for the clean boundary in the periodic bicrystal. A bond joins atoms within 3.8 Å. An atom is disturbed if its neighbours lie, as a root mean square, over a tenth of the shortest bond from their places in either grain.", "lattice_constants_A": [3.151, 3.151, 3.151], "energy_J_m2": 1.484, "excess_volume_A3_per_A2": 0.13, "repeat's_area_A2": 60.0, "the_boundary's_plane_is": "a glide plane", "disturbed_atoms_per_nm2": 16.7, "net_bonds_missing_per_nm2": 0.0, "shortest_distances_A": {"bicrystal": {"Mo–Mo": 2.45}, "bulk": {"Mo–Mo": 2.73}}}, "its_electrons": {"method": "r²SCAN", "percent_reflected_at_0.15_eV_below_the_Fermi_level_at_it_and_0.15_eV_above": [36, 37, 38], "least_and_most_Bader_charge_e": {"between_the_crystals": {"Mo": [-0.1, 0.06]}, "in_the_lower_crystal": {"Mo": 0.01}}}, "structure": {"repeat_in_the_plane_A": [[2.7287, 0.0, 0.0], [-0.9096, 21.9803, 0.0]], "lower_crystal": {"fills_the_heights_below_A": 3.455, "vectors_A": [[2.7287, 0.0, 0.0], [-0.9096, 21.9803, 0.0], [-0.9096, 2.5593, 0.2608]], "atoms_A": [["Mo", 1.592, 4.215, 9.322]]}, "atoms_between_A": [["Mo", -0.224, 13.844, 3.586], ["Mo", 1.598, 16.399, 3.844], ["Mo", 0.686, 18.96, 4.1], ["Mo", -0.228, 21.525, 4.361], ["Mo", 2.493, 2.108, 4.623], ["Mo", 1.577, 4.669, 4.892], ["Mo", 0.667, 7.227, 5.155], ["Mo", -0.238, 9.778, 5.421], ["Mo", 1.588, 12.328, 5.679], ["Mo", 0.691, 14.88, 5.933], ["Mo", -0.216, 17.442, 6.183], ["Mo", 1.597, 20.012, 6.436], ["Mo", 1.586, 0.606, 6.695], ["Mo", 0.669, 3.174, 6.967], ["Mo", -0.247, 5.736, 7.244], ["Mo", 1.574, 8.288, 7.519], ["Mo", 0.673, 10.833, 7.785], ["Mo", -0.218, 13.374, 8.039], ["Mo", 1.613, 15.926, 8.272], ["Mo", 0.698, 18.493, 8.508], ["Mo", -0.23, 21.073, 8.758], ["Mo", 2.486, 1.667, 9.034], ["Mo", 1.568, 4.232, 9.314], ["Mo", 0.656, 6.793, 9.606], ["Mo", -0.25, 9.342, 9.891], ["Mo", 1.591, 11.877, 10.162], ["Mo", 0.706, 14.415, 10.389], ["Mo", -0.195, 16.971, 10.59], ["Mo", 1.603, 19.558, 10.814], ["Mo", 1.582, 0.16, 11.087], ["Mo", 0.656, 2.722, 11.384], ["Mo", 2.469, 5.275, 11.672], ["Mo", 1.553, 7.847, 11.977], ["Mo", 0.663, 10.396, 12.286], ["Mo", -0.209, 12.92, 12.541], ["Mo", 1.638, 15.459, 12.72], ["Mo", 0.722, 18.036, 12.878], ["Mo", -0.218, 20.633, 13.119], ["Mo", 2.475, 1.218, 13.44], ["Mo", 1.547, 3.728, 13.754], ["Mo", 0.622, 6.289, 13.998], ["Mo", -0.28, 8.914, 14.371], ["Mo", 1.592, 11.461, 14.713], ["Mo", 0.751, 13.994, 14.909], ["Mo", -0.143, 16.56, 15.0], ["Mo", 1.653, 19.135, 15.129], ["Mo", 0.69, 21.727, 15.447], ["Mo", 0.615, 2.17, 15.911], ["Mo", 2.393, 4.679, 16.094], ["Mo", 1.459, 7.253, 16.27], ["Mo", 0.645, 10.038, 16.827], ["Mo", -0.11, 12.612, 17.167], ["Mo", 1.742, 15.199, 17.209], ["Mo", 0.819, 17.748, 17.217], ["Mo", -0.124, 20.298, 17.348], ["Mo", 2.347, 0.601, 18.224], ["Mo", 1.407, 3.084, 18.307], ["Mo", 0.469, 5.626, 18.381], ["Mo", 2.239, 8.175, 18.457], ["Mo", 1.784, 19.165, 19.352], ["Mo", 0.014, 16.616, 19.428], ["Mo", 0.952, 14.074, 19.502], ["Mo", 1.892, 11.591, 19.585], ["Mo", 0.331, 9.308, 20.461], ["Mo", 2.197, 4.208, 20.6], ["Mo", 1.274, 6.758, 20.592], ["Mo", 0.345, 1.622, 20.642], ["Mo", 0.19, 21.028, 20.982], ["Mo", 1.005, 18.243, 21.539], ["Mo", 1.938, 15.669, 21.715], ["Mo", 0.16, 13.16, 21.898], ["Mo", 1.145, 10.737, 22.362], ["Mo", 2.107, 8.145, 22.68], ["Mo", 0.312, 5.57, 22.809], ["Mo", 1.206, 3.003, 22.899], ["Mo", 2.047, 0.471, 23.096], ["Mo", -0.734, 19.904, 23.438], ["Mo", 0.167, 17.279, 23.811], ["Mo", 1.092, 14.718, 24.055], ["Mo", 2.02, 12.208, 24.369], ["Mo", 0.237, 9.643, 24.69], ["Mo", 1.176, 7.046, 24.931], ["Mo", 2.093, 4.469, 25.089], ["Mo", 0.246, 1.93, 25.268], ["Mo", 0.208, 21.386, 25.523], ["Mo", 1.098, 18.837, 25.832], ["Mo", 2.014, 16.265, 26.137], ["Mo", 0.201, 13.712, 26.425], ["Mo", 1.127, 11.15, 26.722], ["Mo", 2.058, 8.568, 26.995], ["Mo", 0.26, 5.981, 27.219], ["Mo", 1.161, 3.425, 27.42], ["Mo", 2.046, 0.887, 27.647], ["Mo", -0.704, 20.332, 27.918], ["Mo", 0.201, 17.783, 28.202], ["Mo", 1.114, 15.222, 28.495], ["Mo", 2.031, 12.658, 28.775], ["Mo", 0.225, 10.083, 29.05], ["Mo", 1.153, 7.503, 29.301], ["Mo", 2.068, 4.936, 29.537], ["Mo", 0.237, 2.384, 29.77], ["Mo", 0.219, 21.823, 30.024], ["Mo", 1.12, 19.278, 30.29], ["Mo", -0.702, 16.726, 30.565], ["Mo", 0.214, 14.164, 30.842], ["Mo", 1.131, 11.596, 31.113], ["Mo", 2.052, 9.022, 31.373], ["Mo", 0.238, 6.452, 31.626], ["Mo", 1.146, 3.89, 31.875], ["Mo", 2.043, 1.338, 32.13], ["Mo", -0.693, 20.769, 32.388], ["Mo", 0.213, 18.217, 32.653], ["Mo", 1.122, 15.659, 32.917], ["Mo", 2.039, 13.098, 33.186], ["Mo", 0.227, 10.535, 33.448], ["Mo", 1.141, 7.97, 33.709], ["Mo", 2.052, 5.408, 33.965], ["Mo", 0.231, 2.854, 34.223]], "upper_crystal": {"fills_the_heights_above_A": 34.354, "vectors_A": [[-2.7287, 0.0, 0.0], [0.9096, -21.9803, 0.0], [0.9096, -2.5593, 0.2608]], "atoms_A": [["Mo", 0.227, 17.765, 28.226]]}}, "run_times": ["r²SCAN relaxation between two leads, in our DFT code (172 atoms): 471 s on 32 vCPUs (AMD EPYC).", "r²SCAN transmission in our DFT code, in which at least one calculation stopped for want of memory (234 atoms): 509 s on 32 vCPUs (AMD EPYC).", "r²SCAN transmission in our DFT code (234 atoms): 292 s on one H100.", "PBEsol transmission in our DFT code (234 atoms): 8,291 s on 32 vCPUs (Intel Xeon).", "LAK transmission in our DFT code, in which at least one calculation stopped for want of memory: 330 s on 32 vCPUs (Intel Xeon).", "LAK transmission in our DFT code (234 atoms): 397 s on one H100."]}